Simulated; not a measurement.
{"material": "amorphous SiO₂/largely crystalline HfO₂ with an oxide layer of 50% Ce and 50% Ti", "family": "dipole layers between amorphous silica and largely crystalline hafnia", "design": {"dopant": "Ti", "codopant": "Ce", "share": 50}, "added_cations_1e14_per_cm2": {"Ce": 3.63, "Ti": 3.63}, "method": "Learned potentials made this structure. NEP89 quenched the two films, and PET-MAD relaxed them, and then, with every mass set to 25 u, melted the middle of the stack at 5000 K, held it at 3200 K for 4.5 ps, cooled it to 1400 K in 9 ps and then to 100 K, and relaxed it. r²SCAN at 500 eV (PAW, Γ point, dipole correction) then relaxed it for up to 12 steps, towards 0.12 eV/Å. Atoms tagged 0 stayed where the potentials put them, and those tagged 2 moved as one body. The undoped stacks' and crystalline oxides' values were calculated beforehand in the DFT code, with the same PAW files. A threshold shift is the vacuum step of a blank, which is the same stack with a layer of HfO₂, less this stack's.", "check_against_measurements": "This method missed its check: for six elements, differences between mean shifts were 0.32 V off, where 0.25 was allowed and predicting no change gives 0.44. That supports a large change's direction, and not its size. The other quantities are unchecked. No measured shift was compared for Ce. Measured with Ti alone, in other stacks: about +0.25 V for 1 nm of its oxide (Maeng et al., Applied Physics Letters 96, 082905, 2010).", "limits": "There is no silicon channel, gate metal or fixed charge, and the layer was put at the interface by hand. The potentials have no explicit long-range electrostatics. PET-MAD's energies favour large dipoles more than r²SCAN's do, so it probably exaggerates differences between layers. The slab's free faces can set its gap. The melt's height is fixed by an assumed volume for each oxide, which the added thickness mostly repeats.", "note": "This is one small glass. Its step scatters from glass to glass by 0.6 to 1.2 V, depending on the layer, so only the mean of many is a prediction. A state's shares are as the DFT code divides it among the atoms, and another division would give other shares.", "zero_of_the_shifts": "The blank only adds HfO₂ to HfO₂, which should shift nothing, yet its vacuum step lies 0.26 ± 0.05 V from that of the stack with no layer, for an unknown cause. So the zero of these shifts is unsure by about that much, and those from the blank were mostly more negative than the measured ones.", "threshold_shift_of_all_cells_V": {"mean": -0.348, "standard_error": 0.055, "cells": 124, "mean_from_the_stack_with_no_layer": -0.085}, "r2SCAN": {"vacuum_step_hafnia_less_silica_eV": -1.884, "slab_gap_eV": 1.078, "highest_filled_state_shares": {"O": 0.94, "Si": 0.04, "Hf": 0.0, "Ti": 0.0, "Ce": 0.02}, "lowest_empty_state_shares": {"O": 0.03, "Si": 0.0, "Hf": 0.0, "Ti": 0.0, "Ce": 0.97}, "threshold_shift_V": 0.423, "largest_force_left_eV_per_angstrom": 0.094, "dopants": {"Ce": {"effective_coordination_number": 4.27, "oxygen_bond_angstrom": 2.156, "share_of_its_oxygens_on_Si": 0.33, "share_of_its_oxygens_on_Hf": 0.61}, "Ti": {"effective_coordination_number": 4.62, "oxygen_bond_angstrom": 1.878, "share_of_its_oxygens_on_Si": 0.58, "share_of_its_oxygens_on_Hf": 0.42}}, "Si_O_Si_bridges": 40, "oxygens_on_one_Si": 17, "O_O_bonds": 0}, "structure_from_the_learned_potentials": {"cell_angstrom": [10.5, 10.5, 29.0], "elements": "O Si O O O O O O O O O O O Si Si Si O O Si Si O O O O Si Si O Si Si O Si O Si O O O O Si O Si Si O O O Si O O O O O Si O O O O O O O Si O Si O Si O O Si Si Si Si O O O Hf O O Hf Hf O O O O O O O O O O O O Hf O O O Hf O Hf O O O O O O Hf O Hf O O Hf Hf Hf O O Hf O O O Hf Hf O O O O Hf O Hf Hf O Hf O Hf O Hf O O Hf Hf O O O Hf O O O Hf O O O Ti O O O Ce Ce Ce O O O Ti O O O O Ti Ce O O O Ti", "tags": "011001110001000011001101111100011001001110000010100101100001111000110011111211222221112122211112112122211122112122221122112121221122211222111212111111111111111111111111", "positions_angstrom": [[9.02, 7.674, 5.965], [8.579, 8.534, 12.029], [3.816, 7.847, 10.067], [6.569, 7.898, 8.574], [5.704, 0.952, 7.616], [2.578, 1.441, 12.405], [6.961, 8.679, 12.283], [2.484, 1.76, 9.652], [7.184, 9.766, 6.027], [5.627, 4.313, 5.399], [6.888, 3.154, 7.283], [9.501, 7.411, 12.749], [9.786, 10.264, 5.924], [10.114, 6.482, 6.303], [3.222, 9.884, 6.245], [6.782, 3.162, 5.655], [7.725, 5.352, 15.877], [2.684, 8.525, 12.36], [4.653, 4.762, 6.664], [9.652, 3.538, 5.939], [5.73, 5.814, 10.227], [2.141, 6.331, 11.196], [3.261, 10.345, 7.797], [5.633, 3.05, 9.626], [8.498, 6.745, 16.379], [2.906, 6.509, 9.712], [2.05, 9.799, 10.061], [2.752, 6.879, 12.653], [9.175, 4.836, 8.561], [6.327, 1.685, 5.164], [5.993, 0.391, 6.092], [7.025, 10.16, 9.9], [2.426, 2.461, 11.112], [0.166, 2.249, 5.798], [3.303, 5.57, 6.24], [9.607, 4.722, 12.518], [5.41, 5.811, 7.63], [2.508, 6.942, 6.657], [3.759, 3.336, 11.339], [5.681, 5.464, 13.109], [7.738, 8.858, 9.244], [2.224, 7.022, 8.249], [3.272, 8.268, 6.164], [9.987, 6.098, 7.895], [8.67, 9.215, 6.455], [1.891, 0.118, 5.623], [8.666, 8.228, 10.428], [4.352, 3.371, 7.501], [9.142, 2.358, 11.519], [10.084, 5.055, 5.492], [0.534, 0.724, 6.327], [9.822, 4.404, 9.938], [1.067, 7.062, 5.945], [1.1, 3.306, 11.382], [0.101, 2.595, 16.482], [8.748, 9.251, 8.077], [8.274, 3.358, 5.083], [9.363, 3.619, 7.522], [5.638, 2.512, 8.089], [5.745, 4.266, 11.988], [1.746, 1.45, 13.855], [10.084, 4.755, 15.082], [10.037, 3.702, 11.349], [4.597, 10.316, 5.524], [0.81, 0.624, 7.956], [6.348, 6.304, 8.83], [4.89, 4.336, 10.452], [3.24, 9.104, 10.932], [2.168, 0.381, 8.846], [7.698, 5.417, 8.825], [8.332, 2.346, 14.369], [3.582, 5.043, 9.562], [8.949, 4.874, 19.724], [5.702, 6.141, 17.978], [7.085, 3.563, 20.189], [1.898, 0.757, 23.484], [1.945, 10.094, 19.766], [0.149, 0.652, 19.493], [3.647, 7.156, 23.916], [3.647, 9.963, 23.856], [7.146, 9.965, 23.864], [7.149, 1.906, 23.915], [3.648, 4.714, 23.862], [9.016, 8.719, 18.557], [2.196, 3.635, 18.059], [2.052, 10.487, 14.499], [8.888, 4.76, 21.908], [5.375, 4.52, 14.434], [8.896, 7.481, 22.1], [8.897, 0.759, 23.486], [5.396, 10.008, 21.903], [3.688, 5.39, 16.369], [0.257, 8.765, 20.318], [5.332, 10.195, 19.784], [1.519, 6.182, 17.996], [1.898, 6.008, 23.489], [7.084, 8.892, 20.266], [4.436, 10.144, 11.276], [8.886, 10.009, 21.902], [5.198, 3.669, 18.248], [7.145, 4.716, 23.87], [5.396, 4.76, 21.907], [5.399, 0.758, 23.488], [0.139, 3.689, 20.235], [3.598, 2.21, 18.661], [1.651, 8.684, 18.248], [3.647, 1.904, 23.914], [0.148, 3.344, 22.388], [8.815, 3.443, 15.994], [0.181, 0.88, 17.394], [1.895, 4.756, 21.906], [1.866, 6.704, 13.99], [3.649, 8.594, 22.385], [1.898, 2.229, 22.097], [5.398, 7.481, 22.103], [1.895, 10.004, 21.901], [5.442, 4.975, 19.802], [1.79, 4.823, 19.682], [0.145, 9.963, 23.854], [0.148, 7.156, 23.914], [3.586, 0.85, 20.149], [8.626, 3.728, 18.124], [0.148, 8.593, 22.384], [5.308, 1.133, 18.274], [7.148, 3.349, 22.391], [8.833, 10.287, 19.798], [7.149, 7.157, 23.917], [3.648, 3.345, 22.388], [9.532, 7.211, 15.235], [5.685, 4.698, 16.458], [0.149, 1.904, 23.913], [8.896, 6.01, 23.492], [5.4, 2.231, 22.102], [5.37, 8.751, 18.313], [7.109, 7.687, 18.594], [5.399, 6.009, 23.492], [8.898, 2.233, 22.1], [0.146, 4.714, 23.859], [7.353, 7.823, 16.61], [7.075, 2.272, 18.478], [3.602, 3.557, 20.266], [1.898, 7.478, 22.099], [3.603, 8.817, 20.19], [7.147, 8.598, 22.388], [0.073, 6.192, 19.999], [2.284, 2.813, 14.594], [6.82, 2.998, 16.496], [6.236, 10.155, 11.522], [7.177, 6.071, 13.323], [0.153, 1.377, 13.577], [8.651, 1.002, 17.963], [1.734, 4.523, 15.938], [3.546, 7.358, 18.079], [4.975, 2.348, 13.387], [4.345, 6.395, 12.848], [10.437, 9.884, 16.074], [6.813, 1.031, 12.51], [8.879, 1.348, 12.99], [9.133, 6.381, 17.88], [2.176, 0.85, 18.0], [7.243, 6.105, 19.929], [3.631, 6.023, 19.714], [9.006, 5.901, 13.729], [0.536, 8.98, 14.351], [4.823, 1.535, 14.987], [9.233, 9.893, 12.683], [7.116, 0.861, 20.012], [0.128, 7.593, 18.793]]}, "structure_after_r2SCAN": {"cell_angstrom": [10.5, 10.5, 29.0], "elements": "O Si O O O O O O O O O O O Si Si Si O O Si Si O O O O Si Si O Si Si O Si O Si O O O O Si O Si Si O O O Si O O O O O Si O O O O O O O Si O Si O Si O O Si Si Si Si O O O Hf O O Hf Hf O O O O O O O O O O O O Hf O O O Hf O Hf O O O O O O Hf O Hf O O Hf Hf Hf O O Hf O O O Hf Hf O O O O Hf O Hf Hf O Hf O Hf O Hf O O Hf Hf O O O Hf O O O Hf O O O Ti O O O Ce Ce Ce O O O Ti O O O O Ti Ce O O O Ti", "tags": "011001110001000011001101111100011001001110000010100101100001111000110011111211222221112122211112112122211122112122221122112121221122211222111212111111111111111111111111", "positions_angstrom": [[9.02, 7.674, 5.965], [8.402, 8.471, 12.008], [3.82, 7.843, 10.058], [6.569, 7.898, 8.574], [5.704, 0.952, 7.616], [2.374, 1.428, 12.486], [6.784, 8.58, 12.179], [2.4, 1.732, 9.71], [7.184, 9.766, 6.027], [5.627, 4.313, 5.399], [6.888, 3.154, 7.283], [9.204, 7.338, 12.845], [9.786, 10.264, 5.924], [10.114, 6.482, 6.303], [3.222, 9.884, 6.245], [6.782, 3.162, 5.655], [7.009, 4.99, 15.988], [2.726, 8.596, 12.317], [4.653, 4.762, 6.664], [9.652, 3.538, 5.939], [5.696, 5.785, 10.205], [1.987, 6.442, 11.13], [3.261, 10.345, 7.797], [5.59, 3.033, 9.637], [7.821, 6.39, 16.367], [2.865, 6.532, 9.707], [1.973, 9.743, 9.998], [2.547, 6.988, 12.594], [9.175, 4.836, 8.561], [6.327, 1.685, 5.164], [5.993, 0.391, 6.092], [7.016, 10.147, 9.831], [2.309, 2.429, 11.168], [0.166, 2.249, 5.798], [3.303, 5.57, 6.24], [9.412, 4.66, 12.488], [5.41, 5.811, 7.63], [2.508, 6.942, 6.657], [3.674, 3.255, 11.342], [5.34, 5.365, 13.172], [7.743, 8.836, 9.222], [2.224, 7.022, 8.249], [3.272, 8.268, 6.164], [9.987, 6.098, 7.895], [8.67, 9.215, 6.455], [1.891, 0.118, 5.623], [8.635, 8.185, 10.426], [4.352, 3.371, 7.501], [8.982, 2.336, 11.407], [10.084, 5.055, 5.492], [0.534, 0.724, 6.327], [9.828, 4.417, 9.935], [1.067, 7.062, 5.945], [0.991, 3.295, 11.447], [-0.64, 2.319, 16.503], [8.748, 9.251, 8.077], [8.274, 3.358, 5.083], [9.363, 3.619, 7.522], [5.638, 2.512, 8.089], [5.595, 4.272, 11.995], [1.452, 1.296, 13.866], [9.427, 4.492, 15.102], [9.925, 3.66, 11.325], [4.597, 10.316, 5.524], [0.81, 0.624, 7.956], [6.348, 6.304, 8.83], [4.821, 4.314, 10.443], [3.194, 9.118, 10.86], [2.168, 0.381, 8.846], [7.698, 5.417, 8.825], [7.8, 2.228, 14.19], [3.506, 5.046, 9.632], [8.201, 4.408, 19.703], [4.971, 5.71, 17.989], [6.32, 3.078, 20.145], [1.137, 0.254, 23.438], [1.196, 9.607, 19.72], [-0.588, 0.198, 19.5], [2.886, 6.653, 23.87], [2.886, 9.46, 23.81], [6.384, 9.462, 23.818], [6.387, 1.403, 23.868], [2.886, 4.21, 23.816], [8.289, 8.273, 18.543], [1.469, 3.145, 18.066], [1.556, 10.266, 14.402], [8.126, 4.257, 21.862], [4.9, 4.356, 14.4], [8.135, 6.978, 22.054], [8.135, 0.256, 23.44], [4.634, 9.505, 21.857], [3.005, 5.054, 16.392], [-0.467, 8.287, 20.275], [4.595, 9.726, 19.745], [0.781, 5.653, 17.961], [1.136, 5.505, 23.442], [6.335, 8.432, 20.225], [4.317, 10.264, 11.111], [8.125, 9.506, 21.856], [4.469, 3.213, 18.189], [6.384, 4.212, 23.824], [4.635, 4.256, 21.861], [4.637, 0.255, 23.442], [-0.61, 3.201, 20.176], [2.881, 1.721, 18.646], [0.912, 8.174, 18.193], [2.886, 1.401, 23.868], [-0.613, 2.841, 22.342], [8.09, 3.161, 15.94], [-0.553, 0.59, 17.421], [1.134, 4.252, 21.86], [1.495, 6.948, 13.833], [2.888, 8.09, 22.339], [1.137, 1.726, 22.051], [4.636, 6.978, 22.057], [1.133, 9.501, 21.855], [4.71, 4.494, 19.772], [1.047, 4.348, 19.683], [-0.616, 9.46, 23.808], [-0.613, 6.653, 23.868], [2.85, 0.359, 20.122], [7.843, 3.292, 18.094], [-0.613, 8.09, 22.338], [4.563, 0.656, 18.213], [6.386, 2.846, 22.345], [8.084, 9.844, 19.763], [6.388, 6.654, 23.871], [2.887, 2.842, 22.342], [8.944, 6.911, 15.324], [4.992, 4.33, 16.442], [-0.612, 1.401, 23.867], [8.135, 5.507, 23.445], [4.638, 1.728, 22.056], [4.628, 8.287, 18.284], [6.376, 7.23, 18.57], [4.637, 5.506, 23.446], [8.136, 1.73, 22.054], [-0.615, 4.211, 23.813], [6.656, 7.447, 16.595], [6.328, 1.817, 18.404], [2.868, 3.07, 20.23], [1.136, 6.975, 22.053], [2.844, 8.319, 20.124], [6.386, 8.095, 22.342], [-0.659, 5.712, 19.981], [1.871, 2.505, 14.887], [6.103, 2.59, 16.372], [6.102, 10.064, 11.364], [6.844, 5.94, 13.48], [-0.134, 1.475, 13.526], [7.927, 0.575, 17.942], [1.018, 4.076, 16.104], [2.833, 6.886, 18.058], [4.939, 2.171, 13.269], [4.05, 6.336, 12.91], [9.85, 9.684, 16.048], [6.703, 0.935, 12.302], [8.661, 1.312, 12.868], [8.428, 5.956, 17.868], [1.433, 0.395, 17.993], [6.512, 5.639, 19.908], [2.889, 5.538, 19.687], [8.662, 5.736, 13.71], [0.092, 8.733, 14.372], [4.367, 1.051, 14.55], [9.062, 9.826, 12.674], [6.357, 0.405, 19.948], [-0.617, 7.125, 18.772]]}, "run_times": ["melt and quench of 2 cells with the learned potential PET-MAD, 64 runs (168 atoms): 2,435 to 5,540 s each on 4 vCPUs (AMD EPYC, Intel Xeon).", "r²SCAN relaxation, 128 runs (168 atoms): 388 to 6,854 s each on 16 vCPUs (AMD EPYC, Intel Xeon).", "HSE06 single point, 3 runs (168 atoms): 588 to 840 s each on 16 vCPUs (AMD EPYC)."]}